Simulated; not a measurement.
{"formula": "Mg2FeRh5B2", "space_group": "P4/mbm", "property": "magnetic ground state among collinear orders", "method": {"name": "r²SCAN", "program": "dft", "known_error": "On metals of V to Ni other than oxides and halides in our tests, it told rightly whether a magnet has a net moment or is an antiferromagnet in 82 of 96, made strong magnets' net moments 14% too large on average, and gave moments to 13 of 22 that have no magnetic order. Its competing phases and elements may have used any of our builds. Put on one zero, their energies agreed within 0.13 meV per atom in nine of ten, but about one magnetic run in fifty ended in another state."}, "notes": ["The moments are spins alone, and a site's is that within a sphere whose radius is about 0.4 of its atom's shortest bond.", "A label such as Rh2 counts that element's sites, in the structure's order.", "Plain r²SCAN's moments in the antiferromagnetic metals that we tested were about right where the measured ones are large, but 1 to 2 μB too high where those are about 2 μB or less. Plain r²SCAN also gives moments, small or large, to many metals that have no magnetic order."], "caution": "Some of these results are doubtful; see the notes after them.", "structure": {"cell": {"a": 9.322, "c": 2.909}, "sites": [["Mg", "4g", 0.1763, 0.6763, 0], ["Fe", "2a", 0, 0, 0], ["Rh", "2c", 0, 0.5, 0.5], ["Rh", "8j", 0.0708, 0.2152, 0.5], ["B", "4g", 0.3741, 0.8741, 0]], "relaxed_in": "r²SCAN", "starting_structure": "a calculated one from the Alexandria database"}, "values": {"magnetic_order": "antiferromagnetic", "kind_of_order_is_decided_in_this_method": false, "net_moment_μB_per_formula_unit": 0.0, "site_moments_μB": {"Fe": [3.4, -3.4], "Rh2": [0.25, -0.25, 0.22, -0.22]}, "list_of_orders": [{"order": "the ground state's order (spins opposed in none of the Fe–Fe pairs at 2.91 Å and half at 6.59 Å)", "energy_meV_per_magnetic_atom": -5.2}, {"order": "parallel spins", "energy_meV_per_magnetic_atom": 0}, {"order": "spins opposed in none of the Fe–Fe pairs at 2.91 Å and all at 6.59 Å", "energy_meV_per_magnetic_atom": 25}, {"order": "spins opposed in all of the Fe–Fe pairs at 2.91 Å and all at 6.59 Å", "energy_meV_per_magnetic_atom": 95}]}, "ground_state": {"method": "r²SCAN", "program": "dft", "energy_above_hull_meV_per_atom": 0}, "notes_on_the_results": {"notes": ["By their coarse meshes of k-points, the list's energies can be several meV off.", "The magnetic order is undecided, since the lowest states are too close to rank with confidence. One of them has a net moment of 4.1 μB per formula unit, and the values are for another. Spins are parallel out to 5.82 Å, and opposed in half of the Fe–Fe pairs at 6.59 Å and in half at 7.21 Å. The spins form alternating (110) layers, 6.6 Å apart.", "This is the lowest state found from nine collinear starts. The list's distances and energies, per Fe, are from rougher runs with fewer k-points, on the structure relaxed from parallel spins. With the two compared states relaxed and with the full k-points, this state lies 3.2 meV per Fe below parallel spins. The list leaves out further states, from +102 up."]}}